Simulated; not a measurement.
{"formula": "Hg4CdSe5", "space_group": "P3m1", "property": "electric field gradients and quadrupole couplings", "method": {"name": "r²SCAN+rVV10", "program": "dft", "known_error": "These runs use's own PAW data, which differ from the ground state's."}, "notes": ["The gradients are for atoms at rest. Vzz is the tensor's principal value of largest size. A coupling is the size of eQVzz/h, for the isotope's tabulated quadrupole moment Q (Stone, IAEA, INDC(NDS)-0833, 2021). A site's number counts its element's sites in the structure's order.", "Spin–orbit coupling is left out, which can move the gradients at and beside Hg. In our tests it moved some heavy elements' by next to nothing, and Bi's in Bi₂Se₃ by over half."], "caution": "Some of these results are doubtful; see the notes after them.", "structure": {"cell": {"a": 4.338, "c": 35.472}, "sites": [["Hg", "1a", 0, 0, 0], ["Hg", "1a", 0, 0, 0.1991], ["Hg", "1a", 0, 0, 0.398], ["Hg", "1a", 0, 0, 0.5985], ["Hg", "1a", 0, 0, 0.7992], ["Hg", "1b", "1/3", "2/3", 0.4982], ["Hg", "1b", "1/3", "2/3", 0.6989], ["Hg", "1b", "1/3", "2/3", 0.8995], ["Cd", "1b", "1/3", "2/3", 0.0991], ["Cd", "1b", "1/3", "2/3", 0.2981], ["Se", "1a", 0, 0, 0.0752], ["Se", "1a", 0, 0, 0.2743], ["Se", "1a", 0, 0, 0.4732], ["Se", "1a", 0, 0, 0.6737], ["Se", "1a", 0, 0, 0.8744], ["Se", "1b", "1/3", "2/3", 0.1739], ["Se", "1b", "1/3", "2/3", 0.3729], ["Se", "1b", "1/3", "2/3", 0.5734], ["Se", "1b", "1/3", "2/3", 0.774], ["Se", "1b", "1/3", "2/3", 0.9747]], "relaxed_in": "r²SCAN+rVV10", "starting_structure": "a calculated one from the Alexandria database"}, "values": {"sites": {"Hg1": {"Vzz_1e21_V_per_m2": -0.36, "asymmetry": 0.0, "Vzz_axis": "along c (towards a neighbouring Se)", "isotope": "201Hg", "quadrupole_coupling_size_MHz": 3.32, "highest_NQR_line_MHz": 1.66}, "Hg2": {"Vzz_1e21_V_per_m2": -0.37, "asymmetry": 0.0, "Vzz_axis": "along c (towards a neighbouring Se)", "isotope": "201Hg", "quadrupole_coupling_size_MHz": 3.5, "highest_NQR_line_MHz": 1.75}, "Hg3": {"Vzz_1e21_V_per_m2": 0.56, "asymmetry": 0.0, "Vzz_axis": "along c (towards a neighbouring Se)", "isotope": "201Hg", "quadrupole_coupling_size_MHz": 5.2, "highest_NQR_line_MHz": 2.6}, "Hg4": {"Vzz_1e21_V_per_m2": 0.67, "asymmetry": 0.0, "Vzz_axis": "along c (towards a neighbouring Se)", "isotope": "201Hg", "quadrupole_coupling_size_MHz": 6.28, "highest_NQR_line_MHz": 3.14}, "Hg5": {"Vzz_1e21_V_per_m2": 0.43, "asymmetry": 0.0, "Vzz_axis": "along c (towards a neighbouring Se)", "isotope": "201Hg", "quadrupole_coupling_size_MHz": 4.0, "highest_NQR_line_MHz": 2.0}, "Hg6": {"Vzz_1e21_V_per_m2": 0.85, "asymmetry": 0.0, "Vzz_axis": "along c (towards a neighbouring Se)", "isotope": "201Hg", "quadrupole_coupling_size_MHz": 7.94, "highest_NQR_line_MHz": 3.97}, "Hg7": {"Vzz_1e21_V_per_m2": 0.55, "asymmetry": 0.0, "Vzz_axis": "along c (towards a neighbouring Se)", "isotope": "201Hg", "quadrupole_coupling_size_MHz": 5.18, "highest_NQR_line_MHz": 2.59}, "Hg8": {"Vzz_1e21_V_per_m2": 0.4, "asymmetry": 0.0, "Vzz_axis": "along c (towards a neighbouring Se)", "isotope": "201Hg", "quadrupole_coupling_size_MHz": 3.77, "highest_NQR_line_MHz": 1.88}, "Cd1": {"Vzz_1e21_V_per_m2": 0.73, "asymmetry": 0.0}, "Cd2": {"Vzz_1e21_V_per_m2": 0.85, "asymmetry": 0.0}, "Se1": {"Vzz_1e21_V_per_m2": 5.25, "asymmetry": 0.0}, "Se2": {"Vzz_1e21_V_per_m2": 5.09, "asymmetry": 0.0}, "Se3": {"Vzz_1e21_V_per_m2": 0.06, "asymmetry": 0.0}, "Se4": {"Vzz_1e21_V_per_m2": 0.32, "asymmetry": 0.0}, "Se5": {"Vzz_1e21_V_per_m2": 0.46, "asymmetry": 0.0}, "Se6": {"Vzz_1e21_V_per_m2": -5.28, "asymmetry": 0.0}, "Se7": {"Vzz_1e21_V_per_m2": -5.53, "asymmetry": 0.0}, "Se8": {"Vzz_1e21_V_per_m2": 0.22, "asymmetry": 0.0}, "Se9": {"Vzz_1e21_V_per_m2": 0.4, "asymmetry": 0.0}, "Se10": {"Vzz_1e21_V_per_m2": 0.56, "asymmetry": 0.0}}}, "ground_state": {"method": "r²SCAN+rVV10", "program": "dft", "energy_above_hull_meV_per_atom": 25, "magnetic_order": "none"}, "notes_on_the_results": {"notes": ["At Hg5, a coarser mesh of k-points changes the gradient by 7%.", "At Hg8, a coarser mesh of k-points changes the gradient by 7%.", "At Cd1, Cd2, Se1, Se2, Se3, Se4, Se5, Se6, Se7, Se8, Se9 and Se10, a coarser mesh of k-points may change the gradient by up to a quarter, or by 0.04 × 10²¹ V/m² where it is small.", "We haven't compared a gradient at Hg1, Hg2, Hg3, Hg4, Hg5, Hg6, Hg7 and Hg8 with measurement, so the known error doesn't cover it.", "The remaining notes are on the crystal's structure and ground state.", "The ground state's bands, in r²SCAN+rVV10, touch or overlap only slightly, and that functional can close a real gap."]}, "run_times": {"this_property": ["r²SCAN+rVV10 single point with electric field gradients (20 atoms, 441 k-points): 46 s on 16 vCPUs (Intel Xeon).", "r²SCAN+rVV10 single point with electric field gradients on a coarser k-mesh as a check (20 atoms, 225 k-points): 2.1 min on 4 vCPUs (Intel Xeon).", "Together these used 21 vCPU-minutes."]}}